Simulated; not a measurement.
{"formula": "SrCu2GeS4", "space_group": "I-42m", "property": "relaxed structure and formation energy", "method": {"name": "r²SCAN", "program": "dft", "known_error": "On compounds other than oxides and halides in our tests, it missed measured formation enthalpies by 0.06 eV per atom and volumes by 1.6% on average. Its competing phases and elements may have used any of our builds. Put on one zero, their energies agreed within 0.13 meV per atom in nine of ten, but about one magnetic run in fifty ended in another state."}, "notes": ["A learned potential took the relaxation's first steps, and DFT finished it. No distortion of lower symmetry was looked for, except any that an order of spins or orbitals brings, so the crystal may be unstable against one.", "The hull is built from a list of measured and predicted phases of these elements, in the same method. Most of those were relaxed by a learned potential and then loosely by DFT, which in a few left the potential's cell as it was.", "In our tests the cohesive energies of 22 transition metals missed by 0.4 eV per atom on average, and a compound carries its elements' errors in proportion.", "The relaxed crystal is itself among the listed phases, one from the Materials Project.", "r²SCAN puts Cu's and Ag's filled d levels too high, so such a compound's gap is typically 0.6 to 1.1 eV too narrow, and can close."], "values": {"formation_energy_eV_per_atom": -0.897, "energy_above_hull_meV_per_atom": 48, "cohesive_energy_eV_per_atom": 4.06, "band_gap_eV": 1.13, "gap_is_direct": true, "least_direct_gap_eV": 1.13, "density_g_per_cm3": 4.23, "volume_Å3_per_atom": 20.37, "magnetic_order": "none", "dimensions_of_bonding": 3, "is_polar": false, "nearest_neighbours_Å": {"Ge–S": 2.22, "Cu–S": 2.38, "Sr–S": 2.96}, "neighbours": {"Sr": "8 S (4 at 2.96 and 4 at 3.34 Å) [distorted SrS₈ triangular dodecahedron]", "Cu": "4 S at 2.38 Å [CuS₄, with angles of 96 and 143°]", "Ge": "4 S at 2.22 Å [GeS₄ tetrahedron]", "S": "1 Ge at 2.22 Å, 2 Cu at 2.38 Å and 2 Sr at 2.96 and 3.34 Å"}, "shortest_distances_of_other_pairs_Å": {"Sr–Cu": 3.76, "Cu–Ge": 3.76}, "lowest_mixture_of_other_formulas": [{"formula": "Cu5Ge2S7", "space_group": "C2", "share_of_atoms": 0.7, "formation_energy_eV_per_atom": -0.427, "structure_is_by_analogy": true}, {"formula": "SrS", "space_group": "Fm-3m", "share_of_atoms": 0.2, "formation_energy_eV_per_atom": -2.464, "structure_is_from": "the Materials Project"}, {"formula": "Sr2GeS4", "space_group": "P2_1/m", "share_of_atoms": 0.087, "formation_energy_eV_per_atom": -1.635, "structure_is_from": "the Materials Project"}, {"formula": "Ge", "share_of_atoms": 0.013}], "energy_above_that_mixture_meV_per_atom": 39}, "measured": ["Measured on Cu2SrGeS4 (trigonal): band gap 2.8 eV.", "Measured on Cu2SrGeS4 (trigonal): density 4.12 g/cm³ (calculated from X-ray cell).", "Measured on Cu2SrGeS4 (trigonal): density 4 g/cm³ (directly measured density).", "Measured on SrCu2GeS4 (P32): volume 20.81 Å³/atom (diffraction)."], "structure": {"cell": {"a": 6.269, "c": 8.293}, "sites": [["Sr", "2a", 0, 0, 0], ["Cu", "4d", 0, 0.5, 0.25], ["Ge", "2b", 0, 0, 0.5], ["S", "8i", 0.201, 0.201, 0.3407]], "relaxed_in": "r²SCAN", "before_relaxation": {"source": "a calculated one from the Materials Project", "space_group": "I-42m", "cell": {"a": 6.32, "c": 8.276}, "sites": [["Sr", "2a", 0, 0, 0], ["Cu", "4d", 0, 0.5, 0.25], ["Ge", "2b", 0, 0, 0.5], ["S", "8i", 0.2, 0.2, 0.3376]]}}, "notes_on_the_results": {"notes": ["Through its 8 S, Sr shares edges with 8 Cu and 2 Ge, and corners with 8 Sr and 4 Ge. Through its 4 S, Cu shares edges with 4 Sr, and corners with 4 Cu (Cu–S–Cu 137°) and 4 Ge. Through its 4 S, Ge shares edges with 2 Sr, and corners with 4 Sr and 8 Cu.", "The formation energy is relative to fcc Sr (ferromagnetic in r²SCAN, unlike the real metal; the moments lower that metal by about 8 meV per Sr atom), fcc Cu, diamond Ge and orthorhombic S₈.", "The crystal lies 48 meV per atom above another structure of this formula, one from the Materials Project in space group P3_221. That structure has a formation energy of −0.944 eV per atom and 20.7 Å³ per atom, and is listed with 24 atoms in its primitive cell. On its own mesh of k-points, that structure's gap is 1.5 eV in r²SCAN. The Materials Project or the COD lists a sample in that space group.", "No moments survive from a start with parallel spins.", "The band gap is direct, at the zone-boundary point k = (0, 0, 1). Here k is in the reciprocal axes of the conventional cell."]}, "run_times": {"relaxation_and_ground_state": ["The learned potential PET-MAD, first guess at the structure, which DFT may not use (8 atoms): 13 s on 4 vCPUs (AMD EPYC).", "r²SCAN single point, 2 runs (8 atoms): 6 s (6×6×6 k-mesh) and 7 s (75 k-points, spin-polarised) on 4 vCPUs (AMD EPYC 9R45).", "r²SCAN relaxation (8 atoms, 75 k-points, 4 steps): 8 s on 4 vCPUs (Intel Xeon 6975P-C).", "r²SCAN single point with band energies, 2 runs (8 atoms, 75 k-points): 6 s (bands at 59 k-points) and 12 s (bands at 11 k-points) on 4 vCPUs.", "Together these used 3.5 vCPU-minutes."]}}